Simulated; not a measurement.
{"formula": "MgHf2TiN4", "space_group": "Imma", "property": "band gap", "method": {"name": "HSE06, without phonons or spin–orbit coupling", "program": "dft", "known_error": "In our tests HSE06 closed several narrow gaps, of up to 0.3 eV, and an optical one of 0.75 eV. A zero can also be false where the real crystal has a lower symmetry."}, "notes": ["The calculation keeps the crystal's symmetry, so it could miss a gap that needs orbitals or charges to order, or atoms to pair."], "structure": {"cell": {"a": 6.249, "b": 6.255, "c": 8.831}, "sites": [["Mg", "4a", 0, 0, 0], ["Hf", "4b", 0, 0, 0.5], ["Hf", "4c", 0.25, 0.25, 0.25], ["Ti", "4d", 0.25, 0.25, 0.75], ["N", "8h", 0, 0.0041, 0.751], ["N", "8i", 0.2479, 0.25, 0.5023]], "relaxed_in": "r²SCAN", "starting_structure": "a calculated one from the Alexandria database"}, "values": {"band_gap_eV": 0.0}, "ground_state": {"method": "r²SCAN", "program": "dft", "energy_above_hull_meV_per_atom": 51, "band_gap_eV": 0.0, "band_gap_with_spin_orbit_eV": 0.0, "magnetic_order": "none"}, "run_times": {"this_property": ["HSE06 single point with band energies (16 atoms, 108 k-points, bands at 9 k-points): 73 s on 16 vCPUs (Intel Xeon).", "HSE06 single point (16 atoms, 108 k-points): 31 s on 16 vCPUs (AMD EPYC).", "Together these used 28 vCPU-minutes."]}}